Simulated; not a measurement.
{"formula": "HfRh2Au", "space_group": "P4/mmm", "property": "electric field gradients and quadrupole couplings", "method": {"name": "r²SCAN", "program": "dft", "known_error": "These runs use the DFT code's usual PAW data, as the ground state did."}, "notes": ["The gradients are for atoms at rest. Vzz is the tensor's principal value of largest size. A coupling is the size of eQVzz/h, for the isotope's tabulated quadrupole moment Q (Stone, IAEA, INDC(NDS)-0833, 2021).", "Spin–orbit coupling is left out, which can move the gradients at and beside Hf and Au. In our tests it moved some heavy elements' by next to nothing, and Bi's in Bi₂Se₃ by over half.", "The gradients are those of the magnetic state, whose order, uneven filling of the orbitals or slight distortion can give a site a gradient or an asymmetry that the structure's symmetry forbids. Where it makes a site's atoms differ, the largest is given. An NQR line leaves out the hyperfine field of that order, which would split it."], "caution": "Some of these results are doubtful; see the notes after them.", "values": {"sites": {"Hf": {"Vzz_1e21_V_per_m2": -2.28, "asymmetry": 0.0, "isotope": "177Hf", "quadrupole_coupling_size_MHz": 186, "highest_NQR_line_MHz": 39.8}, "Rh": {"Vzz_1e21_V_per_m2": -4.9, "asymmetry": 0.2}, "Au": {"Vzz_1e21_V_per_m2": -7.97, "asymmetry": 0.0, "Vzz_axis": "along c", "isotope": "197Au", "quadrupole_coupling_size_MHz": 105, "highest_NQR_line_MHz": 52.7}}}, "structure": {"cell": {"a": 4.076, "c": 3.801}, "sites": [["Hf", "1a", 0, 0, 0], ["Rh", "2e", 0, 0.5, 0.5], ["Au", "1c", 0.5, 0.5, 0]], "relaxed_in": "r²SCAN", "starting_structure": "a calculated one from the Alexandria database"}, "ground_state": {"method": "r²SCAN", "program": "dft", "energy_above_hull_meV_per_atom": 0, "magnetic_order": "ferromagnetic", "kind_of_order_is_decided_in_this_method": false}, "notes_on_the_results": {"notes": ["By Löwdin's projections in the DFT code, Au's d orbitals hold 9.50 electrons, and dxy + dx²−y² − (dxz + dyz)/2 − dz² is −0.03, with z along the axis of Vzz. These counts move charge from anions to cations, so they compare only between sites with like neighbours, and to about 0.03 electron. A positive imbalance makes Vzz more positive, but uneven p orbitals, which aren't counted, often outweigh it.", "The gradient at Au is less sure than the known error says. Those of linear gold(I) were 11 to 38% too small, and those of square-planar gold(III) up to 1.9 mm/s off, most of all where the measured one is near zero.", "At Hf and Rh, a coarser mesh of k-points may change the gradient by up to a quarter, or by 0.04 × 10²¹ V/m² where it is small.", "The remaining notes are on the crystal's structure and ground state.", "The magnetic order is undecided, since the lowest states are too close to rank with confidence. DFT often gives a metal weak moments that the real one lacks, so this one's may not be real."]}, "run_times": {"this_property": ["r²SCAN single point with electric field gradients (4 atoms, 15,680 k-points, spin-polarised): 73 s on 16 vCPUs (Intel Xeon).", "r²SCAN single point with electric field gradients on a coarser k-mesh as a check (4 atoms, 5,880 k-points, spin-polarised): 75 s on 4 vCPUs (Intel Xeon).", "r²SCAN single point (4 atoms, 3,072 k-points, spin-polarised): 62 s on 4 vCPUs (AMD EPYC).", "Together these used 29 vCPU-minutes."]}}